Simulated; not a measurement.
{"formula": "Ba2SrTe3", "space_group": "P-3m1", "property": "Seebeck coefficient against doping and temperature", "of": {"carriers": "electrons"}, "method": {"name": "Boltzmann equation at a constant relaxation time, on HSE06's bands with spin–orbit coupling, as our own script fitted them to its levels and r²SCAN's", "program": "The DFT code and BoltzTraP2 26.3.1", "known_error": "In our only tests with gaps over 1 eV in r²SCAN, on three oxides and TiCoSb, whose gaps reach 2.2 eV, it fell short of all 14 measured coefficients, typically by a third. Our checks add no k-points between the lines that a note describes, so a value can occasionally be off by several times what they show, above all where many bands cross near an edge, as in a supercell."}, "notes": ["Each mass is that of one parabolic band with as many electrons and the same conductivity or Seebeck coefficient.", "The values without an axis are for grains of all orientations side by side.", "While one sign of carrier conducts, the coefficient depends on how the relaxation time changes with energy, and not on its length. The second set of values has scattering in proportion to the density of states, which in doped crystals missed measurements by more, nearly always falling short, and sometimes had the wrong sign.", "The highest power factor is sought among the dopings of 10¹⁷ to 10²¹ per cm³ that give the coefficient the carriers' own sign, and leave the Fermi level within 0.5 eV of the gap.", "Doping only moves the Fermi level in the static crystal's bands, which is crude at 10²¹ per cm³. Phonon drag and polarons are left out, and whether the crystal can be so doped or so heated isn't calculated.", "The remaining notes are on the crystal's structure and ground state.", "The gap in r²SCAN+rVV10 is typically 20 to 30% too narrow, by our tests.", "With spin–orbit coupling a gap in r²SCAN+rVV10 is usually too narrow, so it needn't be nearer the real one than the gap without."], "structure": {"cell": {"a": 4.876, "c": 11.961}, "sites": [["Ba", "2d", "1/3", "2/3", 0.3277], ["Sr", "1a", 0, 0, 0], ["Te", "1b", 0, 0, 0.5], ["Te", "2d", "1/3", "2/3", 0.8446]], "relaxed_in": "r²SCAN+rVV10", "starting_structure": "a calculated one from the Open Quantum Materials Database"}, "values": {"net_doping_per_cm3": [1e+18, 1e+19, 1e+20, 1e+21], "seebeck_coefficient_microvolt_per_K": {"300 K": [-483, -287, -115, -28], "600 K": [-573, -376, -188, -55], "900 K": [-626, -428, -235, -78]}, "seebeck_coefficient_with_scattering_by_density_of_states_microvolt_per_K": {"300 K": [-438, -244, -83, -15], "600 K": [-526, -329, -146, -30], "900 K": [-577, -380, -190, -48]}, "seebeck_coefficient_by_axis_microvolt_per_K": {"a": {"300 K": [-483, -287, -116, -29], "600 K": [-573, -376, -188, -57], "900 K": [-627, -429, -237, -83]}, "c": {"300 K": [-482, -287, -115, -27], "600 K": [-572, -375, -187, -49], "900 K": [-623, -425, -232, -67]}}, "conductivity_over_relaxation_time_1e18_per_ohm_m_s": {"300 K": [0.076, 0.76, 7.5, 66], "600 K": [0.074, 0.74, 7.3, 65], "900 K": [0.072, 0.72, 7.1, 64]}, "conductivity_over_relaxation_time_by_axis_1e18_per_ohm_m_s": {"a": {"300 K": [0.077, 0.76, 7.5, 67], "600 K": [0.074, 0.74, 7.3, 67], "900 K": [0.072, 0.72, 7.2, 66]}, "c": {"300 K": [0.076, 0.76, 7.4, 64], "600 K": [0.073, 0.73, 7.2, 63], "900 K": [0.071, 0.71, 7.0, 59]}}, "undoped_seebeck_coefficient_microvolt_per_K": {"900 K": -324}, "undoped_seebeck_coefficient_with_scattering_by_density_of_states_microvolt_per_K": {"900 K": -290}, "undoped_seebeck_coefficient_by_axis_microvolt_per_K": {"a": {"900 K": -325}, "c": {"900 K": -320}}, "undoped_conductivity_over_relaxation_time_1e18_per_ohm_m_s": {"900 K": 3.1e-05}, "undoped_conductivity_over_relaxation_time_by_axis_1e18_per_ohm_m_s": {"a": {"900 K": 3.1e-05}, "c": {"900 K": 3e-05}}, "undoped_carriers_of_each_sign_per_cm3": {"900 K": 270000000000000.0}, "fermi_level_above_the_conduction_band_bottom_eV": {"300 K": [-0.08, -0.02, 0.08, 0.37], "600 K": [-0.22, -0.09, 0.05, 0.36], "900 K": [-0.37, -0.19, 0.01, 0.35]}, "conductivity_mass_in_electron_masses": {"300 K": [0.37, 0.37, 0.38, 0.43], "600 K": [0.38, 0.38, 0.39, 0.43], "900 K": [0.39, 0.39, 0.4, 0.44]}, "seebeck_mass_in_electron_masses": {"300 K": [0.92, 0.92, 0.92, 0.94], "600 K": [0.93, 0.93, 0.93, 0.92], "900 K": [0.93, 0.93, 0.93, 0.9]}, "highest_power_factor_over_relaxation_time_1e10_W_per_m_K2_s": {"300 K": 10, "600 K": 28, "900 K": 48}, "doping_at_that_power_factor_per_cm3": {"300 K": 8e+19, "600 K": 2e+20, "900 K": 4e+20}, "seebeck_coefficient_at_that_power_factor_microvolt_per_K": {"300 K": -130, "600 K": -136, "900 K": -141}, "gap_of_these_bands_eV": 2.01}, "ground_state": {"method": "r²SCAN+rVV10", "program": "dft", "energy_above_hull_meV_per_atom": 6, "magnetic_order": "none"}, "notes_on_the_results": {"notes": ["The bands are r²SCAN's, corrected by a fit to HSE06's own levels at 37 k-points. Near the edges the fit misses a point that is left out of it by about 4 meV, on average.", "The bands have a gap of 2.01 eV, against a gap of 1.71 eV in r²SCAN with spin–orbit coupling.", "Within 0.3 eV of their bottom, the conduction bands have minima at M (3 valleys). Valleys with a barrier of under 15 meV between them count as one. Where two bands cross, the interpolation can make the crossing look like a valley.", "The sums count the calculated bands' states within 1.2 eV of the band edges, with BoltzTraP2's limit on the Fermi function's argument (fd._FD_XMAX) set to 60. For the second set, our script finds the mean squared velocity at each energy in bins of 0.005 meV, on up to eight randomly shifted k-meshes.", "BoltzTraP2 interpolated the bands from 500 k-points that symmetry leaves distinct, and misses further points near the edges by about 1 meV. The crystal's lattice planes lie up to 12.0 Å apart, so each k-point near a band edge was put on a line of 12 across the zone, at right angles to those planes. As a check, the sums were repeated with lines of half as many, and with a Fourier series that is smoother from one line to the next, each time with other random shifts. That changes the given tables of Seebeck coefficients and conductivities by 4% or less, with a coefficient's size taken as at least 86 μV/K and at most 500.", "The undoped values hang on the gap, and the coefficient above all on the assumption that electrons and holes have the same relaxation time. At 900 K they hold only for a perfect crystal, since a real one's defects can outnumber so few carriers. At 300 and 600 K so few carriers cross the gap that they aren't given."]}, "run_times": {"this_property": ["r²SCAN single point, 2 runs (6 atoms): 5 s (50 k-points) and 9 s (243 k-points) on 4 vCPUs (AMD EPYC).", "r²SCAN single point with band energies, 2 runs (6 atoms, 50 k-points): 8 s (bands at 20 k-points) and 11 s (bands at 52 k-points) on 4 vCPUs (AMD EPYC).", "r²SCAN+SOC single point with band energies, 3 runs (6 atoms, 50 k-points): from 12 s (bands at 31 k-points) to 27 s (bands at 102 k-points) on 16 vCPUs (AMD EPYC), summing to 59 s.", "r²SCAN+SOC single point with band energies (6 atoms, 50 k-points, bands at 7 k-points): 13 s on 4 vCPUs (AMD EPYC).", "Gaussian-process model of a hybrid's correction to the bands, 3 runs: 1 s each on 4 vCPUs (AMD EPYC), summing to 3 s.", "HSE06+SOC single point with band energies, 2 runs (6 atoms, 36 k-points, light settings): 2.0 min (bands at 12 k-points) and 2.3 min (bands at 18 k-points) on 16 vCPUs (AMD EPYC).", "r²SCAN+SOC single point with band energies, 2 runs (6 atoms, 50 k-points, bands at 150 k-points): 27 to 29 s each on 16 vCPUs (Intel Xeon).", "BoltzTraP2, band interpolation and Boltzmann transport, 3 runs (6 atoms, 8 bands): from 14 s to 16 s (both of those: 500 irreducible k-points) on 4 vCPUs (AMD EPYC), summing to 45 s.", "BoltzTraP2, band interpolation and search for valleys (6 atoms, 8 bands, 206 irreducible k-points): 3 s on 4 vCPUs (AMD EPYC).", "Together these used 1.8 vCPU-hours."]}}